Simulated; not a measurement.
{"defect": "Si in place of C (an antisite)", "place": "1.0 Å into the 4H-SiC from interface 2, 4H-SiC(1-100) under SiO₂", "stack": "SiO₂ on 4H-SiC(1-100)", "series": ["Si on the C site of 4H-SiC in a stack of SiO₂ on 4H-SiC(1-100), by its depth at interface 2, 4H-SiC(1-100) under SiO₂"], "model": "The clean cell has 265 atoms and is 12.3 × 10.1 Å in the plane. It repeats 13 Å of 4H-SiC and 12 Å of amorphous SiO₂, with no vacuum. In the plane the 4H-SiC has r²SCAN's lattice constant (a = 3.078 Å). The film is one small, fully bonded network of about 2.2 g/cm³, which stands in for the glass. Interface 1 has seven Si–O, four C–Si and three C–O bonds to the film. Interface 2 has seven Si–O, five C–Si and two C–O bonds to the film. The cell is one of 48 networks that were annealed by switching bonds under a model of springs, with four H atoms on chosen sorts of site. The learned potential PET-MAD relaxed the lowest, and r²SCAN chose among eight for a low energy, a clean gap, a small field in the channel and a usual density. The cell was aged until 47 anneals and pushes with PET-MAD proposed nothing that r²SCAN put 0.01 eV lower. r²SCAN then relaxed its atoms and its period. A real interface has many local structures, and this is only one.", "method": "Plane-wave PAW DFT in our DFT code, with waves that fade out about a cutoff of 510 eV and end at 561, the one k-point (¼, ¼, ¼) and 0.01 eV of Gaussian smearing. The meta-GGA r²SCAN and the screened hybrid HSE06 each relaxed all the atoms, at a fixed lattice. The learned potential PET-MAD, which knows no charge, relaxed 54 starts near this site and proposed 12 forms. Rough neutral single points, and then the relaxed states' orbitals, suggested which charges could be stable with the Fermi level between about -1.6 and 4.7 eV on HSE06's scale below. No charge past ±4 was tried, nor past ±2 in a cell that differs from the clean one only by an O atom or an added H. r²SCAN relaxed the likeliest forms, and some that were built by rule, with the charge +4, +3, +2, +1 or 0. In each charge that it held, it also relaxed any new form among the lowest two that another learned potential found from those forms and 32 or more distortions. That search had two rounds, whose starts and forms are counted together, repeats included. The second had more and other distortions, and handed up to twice as many forms to r²SCAN. HSE06 relaxed the lowest of them and further starts, with the charge +2, +1 or 0. Each charge's lowest state was then solved again, in every functional, with a free spin and a search for lower electronic states. A charge counts only if it stays at the defect. Its periodic images are removed by this study's own solution of Komsa and Pasquarello's model, with a Gaussian charge and a fitted dipole between layers of calculated permittivity, lined up at the far atoms. As a check, HSE06 relaxed each state again in a cell of twice the area, without that search. A layer's band edges are calculated apart, in the same functional on a k-mesh, and lined up by the potential at its inner atoms. They are the bulk material's, and lack a thin layer's confinement, though a monolayer's are those of the lone sheet. A crystal's have r²SCAN's shift from spin–orbit coupling, which nothing else has, and a glass's lie in the tails of its bands. No energy has vibrations or temperature.", "known_errors": "Against 10 measured levels of dangling bonds at Si and SiC under SiO₂, HSE06 was 0.58 eV off on average (28% of the gap). That failed our check, as it did no better between like cases than predicting no change. On Si its +1/0 levels were on average 0.31 eV too low (28%), and its 0/−1 levels 0.13 eV too high (12%). On SiC those of a C adatom over a second-layer C, which may not be the measured centre, were 2.01 eV too high (62%). On the hollow site, which was tried afterwards, its +1/0 level was 0.43 eV too low (13%), and its 0/−1 level 0.92 eV too high (28%). Against 46 measured levels of main-group defects in bulk crystals, placed in the middle of such stacks' channels, HSE06 gave a value for 43, and was 0.13 eV off on average (7% of the gap). That missed our marks, but beat predicting no change between like cases. Against 24 measured levels of transition metals placed likewise, HSE06 was 0.18 eV off on average (13% of the gap). That passed our check. Against 9 measured levels in insulators, which are less surely assigned, HSE06 gave a value for 7, and was 0.54 eV off on average (8% of the insulator's calculated gap), mostly too low. That missed our marks, but beat predicting no change between like cases. Against 36 measured valence offsets at insulators, HSE06 was 0.73 eV off on average (36% of their size), mostly too low. That missed our marks, but beat predicting no change between like cases. HSE06's isotropic hyperfine couplings were a median of 22% from 9 measured ones. That missed our marks, but beat predicting no change between like cases. A 4×4 k-mesh moved r²SCAN's formation energies of seven defects by up to 0.03 eV (about 1%) in a stack on Si that is 12 Å wide, and a Si vacancy's by 0.18 eV (about 5%) in one of 11 Å. The search for forms had one round unless the method says two, and it can miss a lower one, above all in a glass. After one round, a harder search put some charge over 0.1 eV lower in r²SCAN in 18 of 70 random defects, by 0.55 eV on average (19% of those formation energies) and up to 1.3. After two, a third round did so in 8 of 50 others, by 0.47 eV on average (23% of those formation energies) and up to 1.0. A state with fewer than two unpaired electrons had our DFT code's light search for lower electronic states, and its standard one lowered none of 180 such states. In 139 defects, VASP's r²SCAN levels on the same structures differed by 0.02 eV on average (0.8% of the first layer's HSE06 gap).", "notes": ["In HSE06's charge +2 the defect's rebonding has left Si26 short of a bond, about 5 Å away and 2.2 Å into the 4H-SiC from interface 2, 4H-SiC(1-100) under SiO₂. A carrier on such an atom counts as staying at the defect, but the place given and the model of the images don't follow it there. ", "At a level outside the gap of 4H-SiC, one of the two charges would in time give its carrier to those bands. It stays at the defect here, since this thin cell's gap is wider or its own atoms hold it."], "conventions": "Edges, levels and orbitals count from each functional's own valence edge of 4H-SiC, where that layer comes nearest to the defect. A formation energy has the Fermi level there, and exchanges atoms with Si and graphite. A solid element has its r²SCAN structure, a dense k-mesh, and no spin unless it's Cr, Mn, Fe, Co or Ni. Atoms keep their numbers in the clean stack. The near atoms' places count from the defect's centre, with z across the layers. Each is at its periodic image nearest that, so a bond may cross the cell's edge. An IAO charge is an atom's charge in our DFT code's intrinsic atomic orbitals. A distortion includes any shift of whole layers against each other, which so small a cell can exaggerate.", "the_site_in_the_clean_stack_in_HSE06": {"atoms": [{"atom": "C24", "bonds_angstrom": ["Si 1.874", "Si 1.879", "Si 1.884", "Si 1.896"], "bond_angles_degrees": [105.8, 106.5, 108.1, 108.7, 109.4, 117.9], "iao_charge": -1.11}]}, "band_edges_eV": {"HSE06": {"4H-SiC": {"valence": 0.0, "conduction": 3.13}, "amorphous SiO₂": {"valence": -2.5, "conduction": 4.98}}, "HISS": {"4H-SiC": {"valence": 0.0, "conduction": 3.67}, "amorphous SiO₂": {"valence": -2.81, "conduction": 5.73}}, "TASK": {"4H-SiC": {"valence": 0.0, "conduction": 2.96}, "amorphous SiO₂": {"valence": -2.3, "conduction": 6.2}}, "r²SCAN": {"4H-SiC": {"valence": 0.0, "conduction": 2.6}, "amorphous SiO₂": {"valence": -2.07, "conduction": 4.29}}, "G₀W₀ from HSE06, in the bulk crystal, on HSE06's scale, with no like correction to the defect's levels": {"known_error": "G₀W₀'s edges aren't shown to be better than the hybrids'. It has no vertex terms or vibrations, its gap of Si is 1.41 eV, or 26% over the 1.12 measured at room temperature, and a start from r²SCAN made seven crystals' gaps 6 to 15% narrower.", "4H-SiC": {"valence": -0.68, "conduction": 3.01}}}, "lowest held charges as the Fermi level rises through the gap of 4H-SiC": {"HSE06": ["+1", "0"], "HISS": ["+2", "+1", "0"], "TASK": ["+1", "0"], "r²SCAN": ["+1", "0"]}, "charge_transition_levels": [{"charges": "+2/+1", "eV": {"HSE06": -0.02, "HISS": 0.22, "TASK": -0.43, "r²SCAN": -0.47}, "against 4H-SiC": {"under the valence edge": ["HSE06", "TASK", "r²SCAN"], "in the gap": ["HISS"]}, "in_HSE06": {"both_charges_can_be_the_lowest": true, "mass_weighted_distortion_angstrom_root_u": 4.3, "note": "The two charges differ in their bonds, so the distortion and any relaxation energy include that rebonding, which may have a barrier.", "from the edges of 4H-SiC, eV": {"over_valence": -0.02, "under_conduction": 3.15}, "from the edges of amorphous SiO₂, eV": {"over_valence": 2.48, "under_conduction": 4.99}, "at the fixed atoms of charge +2": {"vertical_level_eV": 1.84, "relaxation_energy_eV": 1.85}, "eV in a cell of twice the area": 0.04}}, {"charges": "+1/0", "eV": {"HSE06": 0.44, "HISS": 0.61, "TASK": 0.2, "r²SCAN": 0.19}, "against 4H-SiC": {"in the gap": ["HSE06", "HISS", "TASK", "r²SCAN"]}, "in_HSE06": {"both_charges_can_be_the_lowest": true, "mass_weighted_distortion_angstrom_root_u": 1.0, "from the edges of 4H-SiC, eV": {"over_valence": 0.44, "under_conduction": 2.7}, "from the edges of amorphous SiO₂, eV": {"over_valence": 2.94, "under_conduction": 4.54}, "at the fixed atoms of charge +1": {"vertical_level_eV": 0.93, "relaxation_energy_eV": 0.49}, "at the fixed atoms of charge 0": {"vertical_level_eV": 0.03, "relaxation_energy_eV": 0.4}, "eV in a cell of twice the area": 0.44}}], "U = E(q+1) + E(q−1) − 2E(q), in eV, by q": {"+1": {"HSE06": 0.45, "HISS": 0.4, "TASK": 0.64, "r²SCAN": 0.66}}, "charge_states": [{"charge": "+2", "formation_energy_eV": {"HSE06": 3.45, "HISS": 3.22, "r²SCAN": 4.21}, "in_HSE06": {"net_spin_moment_mu_B": 0, "atoms": [{"atom": "Si266", "bonds_angstrom": {"C20": 2.079, "Si23": 2.202, "Si193": 2.234, "Si29": 2.302, "Si30": 2.451}, "iao_charge": -0.03}, {"atom": "C20", "bonds_angstrom": {"Si29": 1.824, "Si196": 1.904, "Si18": 1.93, "Si266": 2.079}, "bond_angles_degrees": [72.0, 98.3, 105.1, 118.8, 119.2, 121.7], "iao_charge": -0.99, "iao_charge_in_the_clean_stack": -1.12}, {"atom": "Si26", "bonds_angstrom": {"C28": 1.817, "C51": 1.818, "C19": 1.819}, "bond_angles_degrees": [114.6, 116.1, 118.1], "iao_charge": 1.12, "iao_charge_in_the_clean_stack": 1.07}], "new_bonds_angstrom": {"C20–Si266": 2.08, "Si23–Si266": 2.2, "Si29–Si266": 2.3, "Si30–Si266": 2.45, "Si193–Si266": 2.23}, "broken_bonds_angstrom": {"C20–Si26": 2.92}, "largest_move_of_a_host_atom_angstrom": {"within 5 Å": 0.74, "beyond": 0.18}, "localised_orbitals": [{"eV": 1.58, "spin": "both", "filling": 0.0, "share_on_the_near_atoms": 0.39, "largest_shares": {"Si26": 0.25, "Si266": 0.1, "C20": 0.08, "Si30": 0.06}}, {"eV": 2.15, "spin": "both", "filling": 0.0, "share_on_the_near_atoms": 0.52, "largest_shares": {"Si29": 0.13, "C20": 0.12, "Si26": 0.11, "Si30": 0.09}}], "included_correction_for_periodic_images_eV": 0.39, "near_atoms_angstrom": {"Si266": [-0.3, -0.12, -0.28], "Si30": [1.51, 0.71, 1.16], "Si23": [0.04, -2.24, 0.19], "Si29": [-1.67, 0.84, 1.3], "C20": [-2.37, -0.06, -0.12], "Si193": [0.01, 1.26, -2.01], "C12": [2.93, 0.03, 0.13], "O256": [1.51, 0.85, -2.48], "O224": [0.01, 2.75, -1.38], "C32": [1.54, 2.57, 1.07], "Si21": [0.0, 3.18, 0.21], "C6": [-1.43, -2.73, -0.88], "C8": [1.61, -2.69, -0.69], "C40": [0.01, -2.55, 1.99], "O234": [-1.11, -2.13, -2.16], "O248": [-1.43, 1.0, -2.74], "C31": [-1.58, 2.64, 1.09], "Si196": [-2.74, 0.9, -1.73], "Si18": [-2.91, -1.91, 0.01], "Si26": [-4.84, 0.79, 1.17], "C51": [-4.6, 0.04, 2.81], "C28": [-4.66, 2.6, 1.02], "C19": [6.14, 0.04, 0.18]}}, "change of HSE06's formation energy in a cell of twice the area, eV": -0.09, "higher_forms_without_the_electronic_search": {"r²SCAN": [{"eV_higher": 0.63, "net_spin_moment_mu_B": 0, "new_bonds_angstrom": {"Si23–Si266": 2.26, "Si29–Si266": 2.59, "Si30–Si266": 2.59, "O248–Si266": 1.73, "O256–Si266": 1.71}}]}}, {"charge": "+1", "formation_energy_eV": {"HSE06": 3.43, "HISS": 3.43, "r²SCAN": 3.75}, "in_HSE06": {"net_spin_moment_mu_B": 1, "atoms": [{"atom": "Si266", "bonds_angstrom": {"Si23": 2.18, "Si193": 2.21, "Si30": 2.25, "Si29": 2.252}, "bond_angles_degrees": [95.8, 105.4, 105.6, 106.5, 106.5, 131.5], "iao_charge": -0.2}], "new_bonds_angstrom": {"Si23–Si266": 2.18, "Si29–Si266": 2.25, "Si30–Si266": 2.25, "Si193–Si266": 2.21}, "largest_move_of_a_host_atom_angstrom": {"within 5 Å": 0.53, "beyond": 0.15}, "hirshfeld_spins": {"Si266": 0.24, "Si29": 0.11, "Si30": 0.1, "C20": 0.09}, "hyperfine_couplings_MHz": [{"atom": "Si266", "isotope": "Si-29", "isotropic": -21.1, "principal_values": [-119.6, 27.4, 28.8]}, {"atom": "Si29", "isotope": "Si-29", "isotropic": -13.6, "principal_values": [-53.4, 5.6, 7.0]}, {"atom": "C20", "isotope": "C-13", "isotropic": 31.6, "principal_values": [20.6, 20.9, 53.3]}, {"atom": "C12", "isotope": "C-13", "isotropic": 29.2, "principal_values": [19.4, 19.7, 48.5]}], "localised_orbitals": [{"eV": 0.64, "spin": "down", "filling": 0.0, "share_on_the_near_atoms": 0.73, "largest_shares": {"Si266": 0.24, "Si29": 0.11, "Si30": 0.1, "C20": 0.09}}], "included_correction_for_periodic_images_eV": 0.11, "near_atoms_angstrom": {"Si266": [0.0, -0.03, -0.07], "Si30": [1.67, 0.76, 1.21], "Si23": [0.02, -2.19, 0.21], "Si29": [-1.67, 0.77, 1.21], "Si193": [-0.02, 1.21, -1.9], "O256": [1.48, 0.85, -2.45], "C20": [-2.99, 0.06, 0.09], "C12": [3.02, 0.04, 0.14], "O248": [-1.49, 0.87, -2.52], "O224": [-0.01, 2.75, -1.38], "C6": [-1.48, -2.63, -0.84], "C8": [1.59, -2.68, -0.67], "Si21": [-0.01, 3.19, 0.21], "O234": [-1.12, -2.12, -2.16], "C32": [1.57, 2.6, 1.08], "C31": [-1.58, 2.61, 1.07], "C40": [0.01, -2.55, 2.0]}}, "change of HSE06's formation energy in a cell of twice the area, eV": -0.04, "higher_forms_without_the_electronic_search": {"r²SCAN": [{"eV_higher": 1.03, "net_spin_moment_mu_B": 1, "new_bonds_angstrom": {"Si23–Si266": 2.19, "Si29–Si266": 2.27, "Si30–Si266": 2.19, "O256–Si266": 1.82}}, {"eV_higher": 1.15, "net_spin_moment_mu_B": 1, "new_bonds_angstrom": {"Si23–Si266": 2.19, "Si29–Si266": 2.19, "Si30–Si266": 2.27, "O248–Si266": 1.83}}, {"eV_higher": 1.22, "net_spin_moment_mu_B": 1, "new_bonds_angstrom": {"Si23–Si266": 2.24, "Si29–Si266": 2.39, "Si30–Si266": 2.39, "O248–Si266": 1.81, "O256–Si266": 1.79}}]}}, {"charge": "0", "formation_energy_eV": {"HSE06": 3.87, "HISS": 4.05, "r²SCAN": 3.94}, "in_HSE06": {"net_spin_moment_mu_B": 0, "atoms": [{"atom": "Si266", "bonds_angstrom": {"Si23": 2.168, "Si29": 2.174, "Si30": 2.177, "Si193": 2.191}, "bond_angles_degrees": [101.5, 105.4, 106.0, 106.1, 107.0, 127.9], "iao_charge": -0.36}], "new_bonds_angstrom": {"Si23–Si266": 2.17, "Si29–Si266": 2.17, "Si30–Si266": 2.18, "Si193–Si266": 2.19}, "largest_move_of_a_host_atom_angstrom": {"within 5 Å": 0.46, "beyond": 0.14}, "localised_orbitals": [{"eV": 0.31, "spin": "both", "filling": 1.0, "share_on_the_near_atoms": 0.67, "largest_shares": {"Si266": 0.19, "Si29": 0.09, "C20": 0.07, "Si30": 0.07}}], "included_correction_for_periodic_images_eV": 0.0, "near_atoms_angstrom": {"Si266": [0.0, 0.0, 0.0], "Si23": [0.02, -2.16, 0.2], "Si29": [-1.68, 0.73, 1.16], "Si30": [1.68, 0.73, 1.17], "Si193": [-0.01, 1.18, -1.85], "O256": [1.48, 0.83, -2.43], "O248": [-1.5, 0.85, -2.48], "O224": [-0.01, 2.74, -1.37], "C20": [-3.07, 0.07, 0.11], "C12": [3.09, 0.05, 0.15], "C6": [-1.48, -2.62, -0.83], "Si21": [-0.01, 3.17, 0.22], "C8": [1.59, -2.67, -0.66], "C32": [1.58, 2.61, 1.08], "C40": [0.01, -2.55, 2.0], "O234": [-1.12, -2.13, -2.16], "C31": [-1.59, 2.61, 1.07]}}, "change of HSE06's formation energy in a cell of twice the area, eV": -0.04, "higher_forms_without_the_electronic_search": {"r²SCAN": [{"eV_higher": 1.8, "net_spin_moment_mu_B": 0, "new_bonds_angstrom": {"Si23–Si266": 2.21, "Si29–Si266": 2.26, "Si30–Si266": 2.26, "O248–Si266": 1.97, "O256–Si266": 1.86}}]}}], "to_add_to_HSE06's_formation_energies_eV": {"with Si from 4H-SiC that is in equilibrium with the element C": 0.55, "with C from 4H-SiC that is in equilibrium with the element Si": -0.55}, "charges_tried_and_not_held": {"r²SCAN": {"+4": "a hole lay in the stack's own filled states, wholly or in part", "+3": "a hole lay in the stack's own filled states, wholly or in part"}}, "agreement_of_the_functionals": {"formation_energies_of_one_sign": "3 of 3"}, "run_times": ["r²SCAN relaxation in our DFT code (265 atoms): 40 s on 16 vCPUs (AMD EPYC).", "search of the defect's forms with the learned potential PET-MAD, 2 runs (265 atoms): 213 to 441 s each on 16 vCPUs (AMD EPYC, Intel Xeon).", "r²SCAN single point with a search for lower states in our DFT code (265 atoms): 95 s on 16 vCPUs (AMD EPYC).", "r²SCAN rough single points on the proposed forms in our DFT code, 4 runs (265 atoms): 43 to 105 s each on 16 vCPUs (AMD EPYC 9755, Intel Xeon, Intel Xeon 6975P-C).", "r²SCAN relaxation in our DFT code, 29 runs (265 atoms): 10 to 23 s each on one H100.", "relaxations with a learned potential, and not DFT, 6 runs (265 atoms): 6 to 14 s each on one shared H100.", "r²SCAN single point with a search for lower states in our DFT code, 6 runs (265 atoms): 11 to 31 s each on one H100.", "HSE06 relaxation in our DFT code (265 atoms): 244 s on 16 vCPUs (AMD EPYC).", "HSE06 single point with a search for lower states in our DFT code (265 atoms): 29 s on one H200.", "HSE06 relaxation in our DFT code, 7 runs (265 to 530 atoms): 13 to 49 s each on one H100.", "HSE06 single point with a search for lower states in our DFT code, 6 runs (265 atoms): 29 to 33 s each on one H100.", "HISS single point with a search for lower states in our DFT code, 4 runs (265 atoms): 44 to 60 s each on one H100.", "TASK single point with a search for lower states in our DFT code, 3 runs (265 atoms): 10 to 13 s each on one H100.", "TASK single point with a search for lower states in our DFT code (265 atoms): 78 s on 16 vCPUs (AMD EPYC)."]}